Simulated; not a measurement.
{"formula": "ZrSnS3", "space_group": "Pnma", "property": "point defect", "of": {"defect": "F on S's site", "site": ["S", "4c", 0.1702, 0.25, 0.4928]}, "method": {"name": "HSE06 supercell at one k-point, with the atoms held where r²SCAN+rVV10 left them after a search in PBEsol, and corrected for its size", "program": "VASP 6.6.1, with our DFT code for the band gap and the permittivities, and pydefect 0.10.1 for the correction"}, "notes": ["VASP then ran HSE06 on three of the defect's structures and on the perfect cell, with the atoms held. Those are the states that were stable in r²SCAN or might become so, and the hybrid hasn't tested any other charge. The valence-band top is the perfect cell's highest level, moved by r²SCAN's step from its k-point to the true top, and the gap of 1.5 eV is HSE06's by our DFT code. These values leave out spin–orbit coupling, which hardly changes the ground state's gap.", "Only the nearest neighbours are listed, so longer bonds may be left out.", "A shallow level's depth isn't the hybrid's own, since the model takes its mass and permittivity from the study in r²SCAN.", "The remaining notes are on the crystal's structure and ground state.", "The gap in r²SCAN+rVV10 is typically 20 to 30% too narrow, by our tests."], "caution": "Some of these results are doubtful; see the notes after them.", "structure": {"cell": {"a": 9.303, "b": 3.728, "c": 13.83}, "sites": [["Zr", "4c", 0.1622, 0.25, 0.0484], ["Sn", "4c", 0.0445, 0.25, 0.6715], ["S", "4c", 0.0113, 0.25, 0.8921], ["S", "4c", 0.1702, 0.25, 0.4928], ["S", "4c", 0.2719, 0.25, 0.2167]], "relaxed_in": "r²SCAN+rVV10", "starting_structure": "a measured one from the Crystallography Open Database"}, "values": {"host_band_gap_eV": 1.52, "stable_charges": [1, 0], "transition_levels": [{"charges": "+1/0", "above_valence_band_eV": 1.5, "below_conduction_band_eV": 0.02, "kind": "shallow donor"}]}, "ground_state": {"method": "r²SCAN+rVV10", "program": "our DFT code", "energy_above_hull_meV_per_atom": 0, "magnetic_order": "none"}, "notes_on_the_results": {"notes": ["Charges from +1 to −1 were calculated, in a supercell of 60 atoms whose images lie 10.0 Å apart. There, at one mean-value k-point, away from Γ, VASP relaxed twelve defect structures with PBEsol, and then, with r²SCAN+rVV10, the best at each charge that the defect held. A relaxation stops, often at its first step in the second functional, once it is predicted to gain under 4 meV more in the first or 8 meV in the second, and that gain is counted. One that runs out of steps may have up to 50 meV left. The size correction (after Kumagai and Oba) uses a static permittivity of 16 to 31 by axis. Of three sites it is on the one that is lowest at a charge of +1, by 0.12 and 0.16 eV in PBEsol. Its other charges were started only there, and on another site its levels may differ.", "As the Fermi level rises through the gap, the defect's charge goes from +1 to 0. (+1/0) is shallow: no deeper state of its electron was found, and a hydrogen-like model with a calculated band mass of 0.82 free-electron masses binds it by roughly 0.023 eV. No negative state was found to be stable in the gap (though the crossing (+1/−1) lies only 0.15 eV inside the conduction band).", "Counting from the valence-band top, the study from r²SCAN+rVV10's energies, in the same gap, has (+1/0) shallow, about 0.023 eV from the conduction-band bottom by a hydrogen-like model.", "At a charge of +1, it has 2 Zr at 2.17 Å, where S had 2 Zr at 2.55 Å and 1 Sn at 2.73 Å (of which 1 Sn is now 3.31 Å away), and lies 0.6 Å off the site.", "At a charge of −1 the extra electrons spread widely from each of the search's usual starting structures that settled in PBEsol, whose conduction band lies too low. So four distorted starting structures were relaxed again at a k-point where that band lies 0.23 eV higher. None gave a settled structure with those electrons localised in the gap. A DX centre isn't ruled out."], "on_the_method": {"known_error": "Twenty donors' levels were 0.13 eV from measured ones on average, but the eight deeper than 0.1 eV were 0.3 off and the worst 1.2."}}, "run_times": {"this_property": ["Our DFT code, r²SCAN single point, 2 runs (20 atoms): 8 s (20 k-points) and 48 s (84 k-points) on 4 vCPUs.", "Our DFT code, r²SCAN single point with band energies (20 atoms, 20 k-points, bands at 93 k-points): 15 s on 16 vCPUs (AMD EPYC).", "Our DFT code, r²SCAN single point with band energies (20 atoms, 20 k-points, bands at 14 k-points): 28 s on 4 vCPUs (Intel Xeon).", "Our DFT code, HSE06 single point with band energies (20 atoms, 32 k-points, bands at 3 k-points): 2.9 min on 32 vCPUs (AMD EPYC).", "Our DFT code, r²SCAN single point with band energies (20 atoms, 48 k-points, bands at 4 k-points): 16 s on 4 vCPUs (AMD EPYC).", "Our DFT code, r²SCAN DFPT Γ-point phonons, permittivity and Born charges with their ground state (20 atoms, 60 k-points, further k-points of its own for the field's response): 2.4 min on 16 vCPUs (AMD EPYC).", "pydefect, finite-size charge corrections, 15 runs: 2 to 3 s each on 4 vCPUs (AMD EPYC), summing to 35 s.", "Its runs, timed or not, include those on the perfect crystal, and the semilocal search for the defect's structures."]}}